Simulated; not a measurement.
{"formula": "YSeF", "space_group": "R-3m", "property": "orbital make-up of the electronic states", "method": {"name": "r²SCAN, with Löwdin's projections of the states", "program": "our DFT code", "known_error": "In our tests on 61 crystals, our DFT code and VASP agreed within 0.05 eV on a centre and 1 point on a share nine times in ten, but another choice of orbitals often changes a share by 10 to 60% of itself, and typically moves a centre by 0.1 eV, or by 0.3 for an early metal's d and 0.7 for a metal's p."}, "notes": ["Our DFT code projects the states on free atoms' orbitals, made orthogonal by Löwdin's method, and our own script averages over energy, so counts and shares are approximate.", "A shell's centre is the mean energy of the middle 80% of its filled states, over all its element's atoms, and its marks are the means around their 10% and 90% points. Its count includes its share of the bonds, so a formally empty shell has one too.", "What a shell has below the lowest energy that is counted, as in the 2s bands of N, O and F, is left out, so its count can be short.", "Energies are from the valence-band top, and states are counted down to −12 eV. A shell may have gaps between its marks, so its centre is a mean and needn't be a level. Weight in a distant band can pull a mark far out, and the centre too.", "The shares of the highest filled and the lowest empty state are means over any states that are degenerate with them. Those within 0.3 eV can differ, since a flatter band nearby can outweigh that state.", "The rest of the states lies in shells that aren't named, such as most elements' outer s, or in no orbital, as between the atoms. Most metals' empty p shells aren't projected on, so their neighbours' counts and shares take in part of that weight.", "The d shell of Y is wide enough to take in part of the neighbours' states, so its weight in the filled states can be too high.", "These states are calculated without spin–orbit coupling, which would split Se 4p.", "The remaining notes are on the crystal's structure and ground state.", "The gap in r²SCAN is typically 20 to 30% too narrow, by our tests."], "caution": "The crystal's structure or ground state is in some doubt; see the notes after the results.", "structure": {"cell": {"a": 4.054, "c": 26.816}, "sites": [["Y", "3a", 0, 0, 0], ["Y", "3b", 0, 0, 0.5], ["Se", "6c", 0, 0, 0.107], ["F", "6c", 0, 0, 0.3226]], "relaxed_in": "r²SCAN", "starting_structure": "a calculated one from the Open Quantum Materials Database"}, "values": {"filled_shells": {"Y 4d": {"electrons_per_atom": 1.4, "centre_eV": -3.33, "lower_mark_eV": -9.5, "upper_mark_eV": -1.3}, "Se 4p": {"electrons_per_atom": 4.7, "centre_eV": -1.83, "lower_mark_eV": -3.0, "upper_mark_eV": -0.8}, "F 2p": {"electrons_per_atom": 5.6, "centre_eV": -5.29, "lower_mark_eV": -6.7, "upper_mark_eV": -4.3}}, "shares_within_0.3_eV_of_the_valence_band_top_percent": {"Se 4p": 93, "Y 4d": 5, "the rest": 1}, "shares_within_0.3_eV_of_the_conduction_band_bottom_percent": {"Y 4d": 87, "Se 4p": 6, "F 2p": 1, "the rest": 6}, "shares_of_the_highest_filled_state_percent": {"Se 4p": 99, "the rest": 1}, "shares_of_the_lowest_empty_state_percent": {"Y 4d": 89, "Se 4p": 4, "F 2p": 1, "the rest": 5}}, "ground_state": {"method": "r²SCAN", "program": "our DFT code", "energy_above_hull_meV_per_atom": 35, "magnetic_order": "none"}, "notes_on_the_results": {"notes": ["The remaining notes are on the crystal's structure and ground state.", "Another structure of this formula, one from the Materials Project in space group P2_1/m, lies 23 meV per atom below the crystal."]}, "run_times": {"this_property": ["Our DFT code, r²SCAN single point with density of states (6 atoms, 7×7×7 k-mesh, 16×16×16 k-mesh for the density of states): 11 s on 16 vCPUs (Intel Xeon)."]}}